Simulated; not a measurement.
{"formula": "LiAg3Br4", "space_group": "I-42m", "property": "refractive index and optical absorption", "method": {"name": "r²SCAN+rVV10 by independent particles, moved to HSE06's gap, without excitons, local fields, phonons or spin–orbit coupling", "program": "dft", "known_error": "In our tests on 54 crystals with direct gaps over 1.2 eV, it missed the refractive index measured below the gap by 3% on average, while Abbe numbers were about a quarter too high, and absorption near the edge was often only half the measured."}, "notes": ["The onsets share the error of HSE06's gap. In our tests on 80 compounds of Cu or Ag, HSE06 missed the measured gap by 0.35 eV on average, and was usually too narrow.", "The remaining notes are on the crystal's structure and ground state.", "r²SCAN+rVV10 puts Cu's and Ag's filled d levels too high, so such a compound's gap is typically 1 to 2 eV too narrow, and can close."], "caution": "Some of these results are doubtful; see the notes after them.", "values": {"refractive_index_at_long_wavelengths": 1.89, "electronic_permittivity": 3.58, "refractive_index_at_589_nm": 1.95, "birefringence_at_long_wavelengths": 0.005, "birefringence_at_589_nm": 0.005, "abbe_number": 19, "onset_of_direct_absorption_at_1_per_μm_eV": 3.09, "onset_above_band_gap_eV": 0.02, "onset_of_direct_absorption_at_10_per_μm_eV": 4.78, "direct_absorption_at_589_nm_per_μm": 0, "efficiency_of_an_ideal_solar_cell_0.5_μm_thick_by_direct_absorption_percent": 3.5}, "structure": {"cell": {"a": 6.112, "c": 12.062}, "sites": [["Li", "2a", 0, 0, 0], ["Ag", "2b", 0, 0, 0.5], ["Ag", "4d", 0, 0.5, 0.25], ["Br", "8i", 0.2367, 0.2367, 0.1187]], "relaxed_in": "r²SCAN+rVV10", "starting_structure": "a calculated one from the Alexandria database"}, "ground_state": {"method": "r²SCAN+rVV10", "program": "dft", "energy_above_hull_meV_per_atom": 62, "magnetic_order": "none"}, "notes_on_the_results": {"notes": ["Every transition is moved up by 0.95 eV, which makes the least direct gap 3.07 eV, as in HSE06. That is also its band gap.", "The transition across r²SCAN+rVV10's least direct gap, at Γ, is allowed: its Kane energy 2|p|²/m is 3.36 eV, as a mean over polarisations (3.4 across c and 3.3 along c). That is summed over the 3 transitions within about 0.03 eV of the lowest.", "The polarisations' onsets lie close together: their spread, from where one reaches 1 per μm to where all do, is 0.01 eV.", "Up to 10 eV, the mean ε₂, smoothed by 0.1 eV, has peaks of 1.8 at 5.4 eV, 5.9 at 8.7 eV and 5.9 at 9.7 eV.", "Sunlight (AM1.5G) offers 1.5 mA/cm² above the band gap of 3.07 eV, of which a film 500 nm thick on a mirror, with no reflection at its front, absorbs 1.4. With only the radiative loss of a perfect absorber with that gap, a film's efficiency would be 3.5%.", "Spin–orbit coupling, which is left out, narrows the band gap by 0.07 eV, and may move the onsets by as much."]}, "run_times": {"this_property": ["HSE06 single point with band energies (8 atoms, 75 k-points, bands at 4 k-points): 14 s on 16 vCPUs (AMD EPYC).", "r²SCAN+rVV10 single point with independent-particle optics (8 atoms, 75 k-points, 85 bands, k·p interpolation between the k-points): 63 s on 4 vCPUs (Intel Xeon).", "r²SCAN+rVV10 single point with independent-particle optics (8 atoms, 75 k-points, 1 k-point for the optics, 16 empty bands): 27 s on 4 vCPUs (Intel Xeon).", "Together these used 9.7 vCPU-minutes."]}}